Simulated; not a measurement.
{"formula": "Eu2Mo2O7", "space_group": "R-3m", "property": "relaxed structure and formation energy", "method": {"name": "r²SCAN+U (U = 2.7 eV on Mo)", "program": "dft", "known_error": "On oxides and halides with a U in our tests, it missed measured formation enthalpies by 0.03 eV per atom and volumes by 1% on average. Its competing phases and elements may have used any of our builds. Put on one zero, their energies agreed within 0.13 meV per atom in nine of ten, but about one magnetic run in fifty ended in another state."}, "notes": ["A learned potential took the relaxation's first steps, and DFT finished it. No distortion of lower symmetry was looked for, except any that an order of spins or orbitals brings, so the crystal may be unstable against one.", "The hull is built from a list of measured and predicted phases of these elements, in the same method. Most of those were relaxed by a learned potential and then loosely by DFT, which in a few left the potential's cell as it was.", "The energies of the metals with a U, and of O₂, F₂ and Cl₂, each have a shift that is fitted to measured formation enthalpies.", "The states at the Fermi level are averaged over about 0.1 eV.", "A label such as Eu1 counts that element's sites, in the structure's order.", "The formation energy is relative to distorted bcc Eu (antiferromagnetic in r²SCAN), Mo's fitted energy and O₂'s fitted energy.", "r²SCAN can make the volume of a compound of divalent Eu 5% too small. It also binds trivalent Eu too weakly, by about 0.6 eV for each Eu atom beyond its usual error, in our test against measurement.", "r²SCAN+U can choose the wrong magnetic order, or give one to a crystal that really has none.", "With a U, an order of the d orbitals can distort a crystal far more than it really does."], "caution": "Some of these results are doubtful; see the notes after them.", "structure": {"cell": {"a": 7.323, "c": 18.345}, "sites": [["Eu", "3a", 0, 0, 0], ["Eu", "9d", 0.5, 0, 0.5], ["Mo", "3b", 0, 0, 0.5], ["Mo", "9e", 0.5, 0, 0], ["O", "6c", 0, 0, 0.1237], ["O", "18h", 0.1338, 0.8662, 0.4442], ["O", "18h", 0.1353, 0.8647, 0.6962]], "relaxed_in": "r²SCAN+U (U = 2.7 eV on Mo)", "before_relaxation": {"source": "a calculated one from the Materials Project", "space_group": "Fd-3m", "origin_choice": 2, "cell": {"a": 10.469}, "sites": [["Eu", "16c", 0, 0, 0], ["Mo", "16d", 0.5, 0.5, 0.5], ["O", "8a", 0.125, 0.125, 0.125], ["O", "48f", 0.43, 0.125, 0.125]]}}, "values": {"formation_energy_eV_per_atom": -2.7, "energy_above_hull_meV_per_atom": 0, "band_gap_eV": 0.0, "states_at_fermi_level_per_eV_per_atom": 0.69, "unenhanced_sommerfeld_coefficient_mJ_per_K2_per_mol_of_atoms": 1.62, "density_g_per_cm3": 7.11, "volume_Å3_per_atom": 12.91, "magnetic_order": "ferromagnetic", "kind_of_order_is_decided_in_this_method": true, "net_moment_μB_per_formula_unit": 16.0, "dimensions_of_bonding": 3, "is_polar": false, "nearest_neighbours_Å": {"Mo–O": 1.98, "Eu–O": 2.26}, "neighbours": {"Eu1 and Eu2": "8 O (2 at 2.26 to 2.27 and 6 at 2.55 to 2.57 Å, the nearest two 180° apart)", "Mo1": "6 O at 1.98 Å [MoO₆ octahedron, angles 84 to 96°]", "Mo2": "6 O (4 at 2.02 and 2 at 2.08 Å) [MoO₆ octahedron, angles 82 to 98°]", "O1": "4 Eu (3 at 2.26 and 1 at 2.27 Å)", "O2 and O3": "2 Mo at 1.98 to 2.08 Å (130 to 133° apart) and 2 Eu at 2.55 to 2.57 Å"}, "shortest_distances_of_other_pairs_Å": {"Eu–Eu": 3.66, "Eu–Mo": 3.66, "Mo–Mo": 3.66}, "lowest_mixture_of_other_formulas": [{"formula": "EuMoO4", "space_group": "I4_1/a", "share_of_atoms": 0.545, "formation_energy_eV_per_atom": -2.681, "structure_is_from": "the Materials Project"}, {"formula": "EuMoO3", "space_group": "P2_1/c", "share_of_atoms": 0.455, "formation_energy_eV_per_atom": -2.7, "structure_is_by_analogy": true}], "energy_above_that_mixture_meV_per_atom": -10}, "measured": ["The measured magnetic order of its Mo atoms is ferromagnetic, for the crystal whose published structure has space group Fd-3m (quoted by Iguchi et al., arXiv:1109.3744, 2011).", "A real order can be non-collinear, or repeat over a longer distance than any of the few arrangements that are calculated."], "notes_on_the_results": {"notes": ["One compound that might be among its lowest competing phases, Eu₄Mo₄O₁₁ (from the Materials Project, space group Pbam, with 76 atoms in its primitive cell), went uncalculated, so the energy above the hull may be too low.", "The crystal's relaxation began in space group Fd-3m with 22 atoms in the primitive cell, and didn't keep that symmetry.", "Through its 8 O, each Eu shares edges with 6 Eu and 6 Mo. Through its 6 O, each Mo shares edges with 6 Eu, and corners with 6 Mo (Mo–O–Mo 130 to 133°).", "Another structure of this formula, one from the Materials Project in space group Fd-3m, lies 4 meV per atom above the crystal, which counts as a tie, and has nearly the same volume.", "Its Eu has a moment of about 6 μB, which marks it as trivalent, or nearly so. The real trivalent ion has no moment in its ground state, since its orbital moment, which is left out here, cancels its spin. r²SCAN+U also puts its one empty majority-spin 4f level at or just above the Fermi level, which closes any real gap or makes it far too narrow.", "The Mo ions lie on a symmetry axis and, by a rough count from the net moment, may have their d level partly filled. Uniform strains that split it led to no clearly lower state, but no run started from a Jahn–Teller distortion that alternates from ion to ion. So r²SCAN+U could have missed a gap that needs such a distortion, or an order of the orbitals or charges.", "Occupations of the d shells' natural orbitals, out of 1 for each spin, with U = 2.7 eV on Mo: Mo2, majority 0.97, 0.95, 0.39, 0.36, 0.28 and minority 0.33, 0.31, 0.19, 0.15, 0.13; Mo1, majority 0.97, 0.40 × 2, 0.38 × 2 and minority 0.37 × 2, 0.24 × 2, 0.18.", "The electrons with a U may settle in several states, and this is the lowest that a search found in this cell. The orbitals with a U have less symmetry than the starting structure, and the atoms were free to follow.", "Any gap is under 0.05 eV. Its Fermi level lies about 0.1 eV below a gap of about 0.6 eV, with 3 holes between them for every 22 atoms. r²SCAN puts europium's filled 4f states too high, which often closes a gap, and then makes its magnetic order unreliable. In that functional the crystal's electrons nearly fill whole bands, so the real one may well be a semiconductor."]}, "run_times": {"relaxation_and_ground_state": ["r²SCAN+U single point, 2 runs (22 atoms, spin-polarised): 26 s (3×3×3 k-mesh) and 70 s (25 k-points, light settings) on 4 vCPUs (AMD EPYC).", "r²SCAN+U search for the lowest filling of the orbitals, 3 runs (22 atoms, 2×2×2 k-mesh, spin-polarised, light settings): 34 s to 26 min each on 4 vCPUs (AMD EPYC), summing to 32 min.", "r²SCAN+U single point, 16 runs (22 atoms, spin-polarised): from 14 s (25 k-points, light settings) to 3.9 min (50 k-points) on 4 vCPUs (AMD EPYC), summing to 10 min.", "r²SCAN+U single point, 21 runs (spin-polarised, light settings): from 7 s (22 atoms, 98 k-points) to 47 s (44 atoms, 64 k-points) on 16 vCPUs (AMD EPYC), summing to 6.6 min.", "r²SCAN+U relaxation, 5 runs (22 atoms, spin-polarised): from 34 s (7×7×7 k-mesh, 2 steps) to 1.8 min (5×5×5 k-mesh, 13 steps) on 16 vCPUs (AMD EPYC), summing to 4.8 min.", "r²SCAN+U single point with band energies, 3 runs (22 atoms, 7×7×7 k-mesh, spin-polarised): from 24 s (bands at 11 k-points) to 40 s (bands at 101 k-points) on 16 vCPUs (AMD EPYC), summing to 90 s.", "Together these used 6.3 vCPU-hours."]}}